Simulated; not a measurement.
{"material": "amorphous Al₅₈Zr₄₂ oxide", "family": "optical oxide films and glasses", "design": {"base": "Zr", "second": "Al", "second_percent": 58, "third": null, "third_percent": 0, "fourth": null, "fourth_percent": 0}, "nominal_atomic_percent": {"Al": 21.4, "O": 63.1, "Zr": 15.5}, "method": "One cell of this glass, which learned potentials quenched from the melt and DFT then relaxed. One cell's values scatter about the glass's. Springs kept the hot anions from pairing. So fast a quench leaves more disorder than a real glass has, and the composition may really crystallise or unmix. VASP then calculated the cells in r²SCAN+rVV10 at one k-point, without spin. A cell counts as relaxed if no force is over 0.15 eV/Å. A learned potential proposes how the ions follow a strain or a field, and directions in which it slides are pinned. That can leave one cell's modulus a fifth too high. The moduli are Voigt's averages, an upper bound. Neighbours are counted within 1.32 times the cation's usual distance to its three nearest anions, and their means are over the cations. The mean bond length averages each kind of bond's median. The formation energy is from the elements' crystals and molecules, whose runs had their own cutoff and k-meshes, with no correction. The electrons' responses are plain r²SCAN's. The spectrum is of independent electrons on a finer mesh, with the empty bands raised by HSE06's shift. Tauc's line is fitted where α is 30,000 to 200,000 per cm, and no gap is given where it ends well below the cells' lowest transitions. The index is at 633 nm, from ε∞ in a finite field, with that spectrum's dispersion.", "check_against_measurements": {"summary": "Against measurements on dense films and bulk glasses of oxides and oxynitrides, this method's mean error, and its root-mean-square error in a change, were: density 1% low and 5% (45 cases); Young's modulus 18% low and 21% (29 cases); index 1% high and 3% (34 cases); dielectric constant κ 3% low and 37% (76 cases); Tauc gap 13% low and 23% (31 cases, and 1 with no value). Over amorphous materials of all sorts, they were 1% high and 2% for 50 bond lengths, and 1% high and 13% for 53 coordination numbers. No formation energy or thermal conductivity was compared.", "properties": {"density": {"bar": "met", "least_change_taken_as_resolved": "12%"}, "Young's modulus": {"bar": "missed, with an error in a change of 21% (23% among films), against a bar of 11% and 64% for predicting no change", "least_change_taken_as_resolved": "26%"}, "refractive index": {"bar": "missed, with an error in a change of 4.1% among films, against a bar of 3.5% and 19% for predicting no change", "least_change_taken_as_resolved": "7%"}, "dielectric constant κ": {"bar": "missed, with an error in a change of 37% (45% among films), against a bar of 15% and 90% for predicting no change", "least_change_taken_as_resolved": "57%"}, "Tauc gap": {"bar": "missed, with an error in a change of 23%, against a bar of 9% and 39% for predicting no change", "least_change_taken_as_resolved": "26%"}, "mean bond length": {"bar": "missed, with an error in a change of 2.7% among films, against a bar of 2% and 22% for predicting no change", "least_change_taken_as_resolved": "4%"}, "mean coordination number": {"bar": "missed, with an error in a change of 13% (15% among films), against a bar of 10% and 69% for predicting no change", "least_change_taken_as_resolved": "17%"}}}, "known_limit": "In the comparison with measurements, five of nine films with much La or Zr had a calculated κ of 1.6 to 1.8 times the measured one, though two of LaLuO₃ had a third too little. So a rise in κ that comes from adding either may not be real.", "atoms_in_the_cell": {"Al": 22, "O": 65, "Zr": 16}, "density_g_per_cm3": 4.336, "youngs_modulus_gpa": 125.775, "mean_coordination": 5.474, "mean_bond_length_angstrom": 1.979, "formation_energy_ev_per_atom": -3.423, "static_dielectric_constant": 14.671, "refractive_index": 1.928, "tauc_gap_ev": 5.427, "bulk_modulus_gpa": 107.049, "shear_modulus_gpa": 48.22, "electronic_dielectric_constant": 3.623, "hse06_gap_between_levels_at_gamma_ev": 4.999, "failures": [], "structure_from_the_learned_potential": {"cubic_cell_side_angstrom": 10.599, "positions_angstrom": {"Al": [[7.52, 6.874, 9.578], [5.525, 9.633, 8.635], [1.056, 0.164, 3.314], [2.164, 0.197, 0.457], [2.082, 5.113, 9.854], [8.86, 6.865, 1.469], [6.411, 9.292, 4.315], [5.179, 3.714, 6.314], [9.568, 9.351, 5.389], [5.173, 1.041, 0.447], [1.226, 5.328, 2.302], [6.102, 0.825, 6.629], [8.382, 9.23, 7.663], [1.813, 8.112, 3.981], [9.379, 9.584, 0.024], [0.499, 5.606, 5.222], [8.519, 0.342, 3.045], [0.529, 2.685, 1.42], [0.803, 3.565, 7.24], [9.971, 4.795, 0.233], [6.83, 9.272, 1.088], [8.283, 1.985, 10.282]], "O": [[2.238, 1.057, 4.317], [0.509, 10.007, 10.391], [4.681, 2.615, 3.613], [3.7, 7.325, 3.192], [3.931, 4.578, 5.34], [7.715, 1.851, 3.335], [6.185, 5.638, 9.447], [5.899, 9.416, 2.594], [6.684, 2.03, 0.697], [0.576, 3.461, 3.047], [9.654, 10.308, 6.923], [4.667, 0.566, 7.698], [4.725, 7.446, 0.674], [3.977, 8.798, 8.452], [2.095, 6.469, 1.155], [10.042, 8.13, 0.951], [8.483, 5.708, 0.046], [1.033, 1.87, 7.464], [8.288, 7.227, 3.1], [5.421, 10.473, 5.227], [9.369, 5.322, 5.277], [1.178, 6.438, 3.834], [1.242, 1.115, 1.68], [6.18, 7.702, 5.009], [2.17, 1.001, 9.512], [1.187, 3.995, 5.543], [8.897, 8.022, 6.379], [2.85, 4.573, 2.764], [3.84, 0.415, 1.38], [8.113, 9.841, 4.386], [2.105, 9.367, 2.746], [0.968, 6.65, 6.537], [2.059, 10.112, 7.044], [2.08, 3.991, 8.431], [5.87, 10.133, 10.402], [6.526, 4.957, 6.062], [7.462, 7.78, 0.61], [2.516, 6.771, 9.108], [4.395, 2.197, 10.025], [6.304, 8.015, 8.79], [5.639, 5.52, 3.49], [6.482, 2.467, 6.329], [7.962, 4.319, 3.457], [1.193, 4.054, 0.516], [4.793, 3.693, 8.039], [3.026, 8.415, 5.314], [3.583, 2.217, 6.162], [8.882, 8.408, 9.149], [0.722, 8.431, 8.433], [10.067, 0.989, 3.539], [8.16, 6.046, 8.001], [9.144, 2.742, 6.032], [4.099, 6.654, 7.027], [5.686, 4.342, 1.259], [3.844, 5.021, 10.33], [7.598, 3.086, 9.015], [0.432, 9.26, 4.45], [8.322, 10.227, 1.435], [6.946, 10.207, 7.569], [9.03, 0.529, 9.611], [9.536, 2.946, 0.567], [2.747, 9.108, 0.209], [0.319, 5.958, 9.725], [10.136, 5.578, 1.836], [10.044, 4.49, 7.789]], "Zr": [[4.605, 6.814, 9.09], [3.382, 0.194, 5.752], [2.458, 8.022, 7.339], [6.319, 3.308, 2.826], [10.023, 6.668, 7.918], [7.602, 6.115, 4.486], [0.517, 0.151, 8.356], [2.82, 3.178, 4.274], [4.48, 6.554, 5.023], [9.384, 3.026, 4.154], [3.23, 2.255, 8.308], [1.177, 7.869, 10.494], [4.23, 5.743, 1.732], [8.079, 4.043, 7.193], [5.746, 3.763, 9.888], [3.929, 8.931, 1.829]]}}, "structure_relaxed_by_dft": {"cubic_cell_side_angstrom": 10.581, "positions_angstrom": {"Al": [[7.536, 6.86, 9.55], [5.517, 9.63, 8.609], [1.047, 0.137, 3.299], [2.137, 0.182, 0.449], [2.091, 5.082, 9.786], [8.851, 6.809, 1.482], [6.359, 9.339, 4.291], [5.122, 3.745, 6.307], [9.509, 9.369, 5.312], [5.151, 1.036, 0.437], [1.223, 5.298, 2.275], [6.07, 0.87, 6.613], [8.289, 9.15, 7.61], [1.844, 8.074, 3.944], [9.341, 9.52, 0.005], [0.574, 5.612, 5.254], [8.469, 0.406, 2.98], [0.536, 2.663, 1.356], [0.685, 3.48, 7.215], [9.963, 4.757, 0.154], [6.799, 9.245, 1.077], [8.271, 1.949, 10.19]], "O": [[2.224, 1.049, 4.299], [0.495, 9.95, 10.371], [4.718, 2.673, 3.689], [3.656, 7.312, 3.193], [3.858, 4.604, 5.345], [7.759, 1.975, 3.247], [6.197, 5.622, 9.47], [5.866, 9.412, 2.575], [6.692, 1.961, 0.524], [0.582, 3.419, 2.997], [9.608, 10.214, 6.889], [4.644, 0.575, 7.685], [4.739, 7.415, 0.673], [3.992, 8.777, 8.457], [2.1, 6.461, 1.161], [10.018, 8.081, 0.949], [8.483, 5.69, 0.026], [1.018, 1.807, 7.41], [8.316, 7.141, 3.148], [5.392, 10.51, 5.207], [9.452, 5.56, 5.678], [1.158, 6.407, 3.821], [1.202, 1.084, 1.674], [6.154, 7.768, 5.015], [2.105, 1.021, 9.503], [1.097, 3.942, 5.507], [8.726, 8.014, 6.217], [2.841, 4.55, 2.746], [3.809, 0.412, 1.372], [8.054, 9.89, 4.321], [2.08, 9.337, 2.703], [1.105, 6.586, 6.576], [2.068, 10.082, 7.055], [2.033, 3.97, 8.359], [5.813, 10.076, 10.389], [6.449, 5.025, 6.031], [7.48, 7.773, 0.604], [2.546, 6.749, 9.102], [4.344, 2.201, 10.022], [6.343, 8.013, 8.715], [5.61, 5.535, 3.488], [6.464, 2.516, 6.285], [8.08, 4.403, 3.809], [1.211, 4.041, 0.477], [4.788, 3.69, 8.033], [3.037, 8.423, 5.302], [3.566, 2.224, 6.148], [8.881, 8.334, 9.077], [0.718, 8.389, 8.394], [10.036, 0.935, 3.567], [8.119, 6.042, 7.95], [9.226, 2.784, 6.079], [4.138, 6.647, 7.019], [5.71, 4.28, 1.314], [3.845, 4.977, 10.314], [7.582, 3.074, 8.95], [0.431, 9.205, 4.437], [8.295, 10.213, 1.402], [6.921, 10.229, 7.544], [9.019, 0.48, 9.539], [9.54, 2.909, 0.48], [2.745, 9.088, 0.173], [0.339, 5.953, 9.674], [10.121, 5.514, 1.793], [9.98, 4.386, 7.967]], "Zr": [[4.629, 6.794, 9.06], [3.357, 0.188, 5.747], [2.479, 8.014, 7.34], [6.346, 3.54, 3.038], [10.015, 6.585, 7.843], [7.738, 6.322, 4.77], [0.48, 0.107, 8.335], [2.82, 3.155, 4.261], [4.495, 6.553, 5.019], [9.456, 2.96, 4.168], [3.198, 2.259, 8.295], [1.168, 7.838, 10.461], [4.223, 5.711, 1.723], [8.036, 4.035, 7.188], [5.743, 3.727, 9.902], [3.908, 8.903, 1.789]]}}, "run_times": ["melt and quench on the learned potential PET-MAD-S 1.6 (with VASP's single points, to correct its pressure), 6 runs (100 to 103 atoms): 4,070 to 10,480 s each on 4 vCPUs (AMD EPYC, Intel Xeon).", "r²SCAN+rVV10 relaxation in VASP, 6 runs (100 to 103 atoms): 272 to 569 s each on 16 vCPUs (AMD EPYC).", "r²SCAN response to a field in VASP, 4 runs (103 atoms): 1,199 to 1,817 s each on 16 vCPUs (AMD EPYC).", "r²SCAN+rVV10 force constants in VASP, 4 runs (103 atoms): 474 to 586 s each on 16 vCPUs (AMD EPYC, Intel Xeon).", "r²SCAN+rVV10 elastic constants in VASP, 5 runs (100 to 103 atoms): 753 to 1,162 s each on 16 vCPUs (AMD EPYC, Intel Xeon).", "HSE06 levels in VASP, 4 runs (103 atoms): 171 to 226 s each on 16 vCPUs (AMD EPYC, Intel Xeon).", "r²SCAN optical spectrum in VASP, 4 runs (103 atoms): 536 to 667 s each on 16 vCPUs (AMD EPYC).", "r²SCAN+rVV10 elastic constants in VASP, with no result: 850 s on 16 vCPUs (AMD EPYC)."]}